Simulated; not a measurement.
{"material": "MnNi₃ on ZnO(000-1)", "family": "contacts to zinc oxide and gallium oxide", "design": {"semiconductor": "ZnO", "face": "(000-1)", "contact": "MnNi3"}, "method": "Our DFT code. The contact is strained by up to 7% to fit the semiconductor's face, in up to eight orientations. For each, the learned potential PET-MAD searches where the two crystals end and how their outer atoms lie. Cells are ranked by its interface energy plus its energy for straining 1 nm of the contact. The lowest four, of those within 0.4 J/m² of the lowest, are relaxed in r²SCAN with PAW at 480 eV. Each alternates semiconductor and contact, with no vacuum and two interfaces, which are searched separately. Unless the face is polar, its barrier is the mean of the two. The electrostatic potential in the semiconductor's middle places the bulk's HSE06 band edges against r²SCAN's Fermi level, and the result is the mean over the cells. A cell's k-mesh is shifted to leave out the zone's centre and its other high-symmetry points, so that r²SCAN's narrow gap holds the Fermi level back less. VASP supplied the edges' small steps from the k-mesh to the true extrema, and the valence edge's rise by spin–orbit coupling.", "check_against_measurements": {"summary": "This method failed its comparison with measurements on such contacts. Against published electron barriers of 28 contacts on ZnO and β-Ga₂O₃, it was 0.57 eV off (root mean square), and 0.28 eV too low on average. The difference between two contacts was 0.75 eV off, which is worse than the 0.25 eV of predicting none, as it makes barriers vary with the metal far more than measured ones do. Compounds and interface energies are unchecked. That comparison came before the search was made to favour stoichiometric faces, and a rerun of most of its cases was still worse than predicting none. The calculated gaps of ZnO and β-Ga₂O₃ are only 2.50 and 4.19 eV, against a measured 3.35 (as quoted in Allen's thesis, University of Canterbury, 2008) and 4.88 (as quoted by Mock et al., Physical Review B 96, 245205, 2017), so hole barriers are probably too low. So these values are this method's, and aren't known to be a real contact's.", "properties": {}}, "no_result": "1 of its 1 cells gave no result, as their electrons didn't reach self-consistency, their distances or energies were impossible, or their runs were lost.", "run_times": ["structure search with the learned potential PET-MAD (207 atoms): 1,029 s on 16 vCPUs (AMD EPYC).", "r²SCAN relaxation in our DFT code (207 atoms): 10,632 s on 16 vCPUs (Intel Xeon).", "a step, with no result: 20,887 s on 60 vCPUs (Intel Xeon)."]}